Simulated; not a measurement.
{"material": "amorphous SiO₂/largely crystalline HfO₂ with an oxide layer of 75% Sn and 25% Tm", "family": "dipole layers between amorphous silica and largely crystalline hafnia", "design": {"dopant": "Sn", "codopant": "Tm", "share": 25}, "added_cations_1e14_per_cm2": {"Sn": 5.44, "Tm": 1.81}, "method": "Learned potentials made this structure. NEP89 quenched the two films, and PET-MAD relaxed them, and then, with every mass set to 25 u, melted the middle of the stack at 5000 K, held it at 3200 K for 4.5 ps, cooled it to 1400 K in 9 ps and then to 100 K, and relaxed it. r²SCAN in our DFT code at 500 eV (PAW, Γ point, dipole correction) then relaxed it for up to 12 steps, towards 0.12 eV/Å. Atoms tagged 0 stayed where the potentials put them, and those tagged 2 moved as one body. The undoped stacks' and crystalline oxides' values were calculated beforehand in our DFT code, with the same PAW files. A threshold shift is the vacuum step of a blank, which is the same stack with a layer of HfO₂, less this stack's. The learned potential is poor for open 4f shells, so it melted Lu in place of Tm, and only the DFT relaxation tells the two apart. There Tm is trivalent, with its 4f electrons held in the core, so their levels are left out of the gap.", "check_against_measurements": "This method missed its check: for six elements, differences between mean shifts were 0.32 V off, where 0.25 was allowed and predicting no change gives 0.44. That supports a large change's direction, and not its size. The other quantities are unchecked. No measured shift was compared for Sn. No measured shift was compared for Tm.", "limits": "There is no silicon channel, gate metal or fixed charge, and the layer was put at the interface by hand. The potentials have no explicit long-range electrostatics. PET-MAD's energies favour large dipoles more than r²SCAN's do, so it probably exaggerates differences between layers. The slab's free faces can set its gap. The melt's height is fixed by an assumed volume for each oxide, which the added thickness mostly repeats.", "note": "This is one small glass. Its step scatters from glass to glass by 0.6 to 1.2 V, depending on the layer, so only the mean of many is a prediction. A state's shares are as our DFT code divides it among the atoms, and another division would give other shares.", "caution": "Some of these results are doubtful; see the notes after them.", "zero_of_the_shifts": "The blank only adds HfO₂ to HfO₂, which should shift nothing, yet its vacuum step lies 0.26 ± 0.05 V from that of the stack with no layer, for an unknown cause. So the zero of these shifts is unsure by about that much, and those from the blank were mostly more negative than the measured ones. This layer's mean shift is negative from the blank and positive from the stack with no layer, so the calculation doesn't show which way it moves a threshold.", "threshold_shift_of_all_cells_V": {"mean": -0.07, "standard_error": 0.075, "cells": 117, "mean_from_the_stack_with_no_layer": 0.19}, "left_out_of_the_mean_because": "the gap was under 0.2 eV", "r2SCAN": {"vacuum_step_hafnia_less_silica_eV": -1.158, "slab_gap_eV": 0.012, "highest_filled_state_shares": {"O": 0.65, "Si": 0.02, "Hf": 0.01, "Tm": 0.0, "Sn": 0.33}, "lowest_empty_state_shares": {"O": 0.92, "Si": 0.01, "Hf": 0.02, "Tm": 0.0, "Sn": 0.04}, "threshold_shift_V": -0.071, "largest_force_left_eV_per_angstrom": 0.12, "dopants": {"Sn": {"effective_coordination_number": 4.51, "oxygen_bond_angstrom": 2.052, "share_of_its_oxygens_on_Si": 0.17, "share_of_its_oxygens_on_Hf": 0.79}, "Tm": {"effective_coordination_number": 4.77, "oxygen_bond_angstrom": 2.164, "share_of_its_oxygens_on_Si": 0.3, "share_of_its_oxygens_on_Hf": 0.8}}, "Si_O_Si_bridges": 43, "oxygens_on_one_Si": 10, "O_O_bonds": 0}, "structure_from_the_learned_potentials": {"cell_angstrom": [10.5, 10.5, 29.0], "elements": "O Si O O Si Si O O O O O Si O Si O Si O O Si O O O O Si Si O Si O Si O Si O O O Si Si O O Si O O O Si O Si O Si Si Si O O O Si Si O O O Si O O O O O O O Si O O O O O O O O O Hf Hf O O O O O O O O Hf O O O O O O O Hf O O O O O O Hf Hf O O O O Hf O Hf Hf O O O Hf Hf O O O O Hf O O O Hf O Hf O O O Hf Hf Hf O Hf O Hf O Hf Hf Hf Hf O O Hf Tm O O O O Sn O O O O O O Sn Sn Sn O Sn O O O O Sn Tm", "tags": "10000011001001100010110110111100101010111001000100110000111000100000101021221112222212211222121221111221111112211112122111212222222222111122111111111111111111111111111", "positions_angstrom": [[8.412, 9.405, 9.544], [5.124, 1.172, 6.128], [5.323, 3.706, 8.466], [8.865, 1.651, 5.831], [7.66, 2.62, 6.35], [10.136, 1.412, 6.801], [7.44, 1.867, 12.519], [3.483, 0.338, 10.441], [8.237, 4.099, 6.098], [4.528, 6.225, 8.472], [9.375, 4.22, 10.442], [8.641, 9.618, 7.958], [7.549, 8.554, 5.107], [3.339, 1.086, 11.886], [2.785, 2.556, 11.618], [0.167, 6.698, 8.492], [8.772, 8.165, 7.256], [3.753, 8.69, 8.933], [2.761, 9.915, 9.331], [9.89, 0.076, 7.68], [9.648, 6.032, 12.45], [4.88, 1.189, 12.427], [0.75, 8.021, 7.696], [9.245, 7.577, 12.727], [0.948, 8.142, 10.975], [2.434, 0.303, 7.992], [7.287, 8.802, 10.589], [7.934, 7.906, 11.775], [2.747, 4.135, 11.256], [3.105, 4.221, 9.67], [5.025, 7.752, 8.517], [9.002, 6.321, 5.288], [6.222, 1.862, 10.191], [10.246, 2.674, 7.83], [8.058, 3.023, 13.503], [6.013, 2.256, 8.663], [1.182, 2.554, 15.668], [3.163, 4.462, 7.069], [10.08, 4.596, 11.853], [6.909, 5.092, 15.765], [6.636, 10.076, 11.348], [3.552, 1.296, 5.748], [1.809, 5.321, 6.767], [0.59, 8.696, 17.58], [9.44, 5.14, 6.316], [1.423, 5.681, 8.32], [2.34, 0.419, 6.382], [6.237, 5.377, 14.311], [8.935, 7.883, 5.648], [7.305, 10.165, 7.234], [1.392, 9.396, 10.025], [7.05, 4.331, 13.357], [4.047, 4.688, 8.461], [1.264, 8.144, 6.147], [5.156, 1.198, 7.766], [0.493, 4.634, 6.046], [6.192, 8.007, 9.658], [6.294, 1.123, 11.651], [9.536, 3.481, 12.978], [9.471, 5.82, 7.794], [0.996, 1.225, 5.977], [10.416, 8.448, 5.243], [9.163, 7.76, 14.349], [2.024, 6.709, 5.9], [6.22, 2.295, 5.638], [6.49, 9.203, 6.186], [7.465, 2.416, 7.954], [5.609, 8.139, 7.041], [10.498, 7.17, 10.007], [2.268, 9.375, 5.86], [1.178, 4.507, 11.58], [5.518, 10.246, 5.451], [4.419, 4.981, 23.843], [6.582, 3.085, 17.7], [6.903, 10.229, 22.076], [8.378, 3.23, 23.463], [9.276, 7.196, 19.655], [7.364, 7.1, 19.551], [0.747, 0.928, 17.722], [1.653, 3.226, 22.077], [4.421, 8.478, 23.84], [6.9, 3.231, 22.08], [9.626, 3.238, 21.875], [4.421, 1.48, 23.84], [8.218, 0.65, 17.214], [5.788, 4.981, 22.37], [4.378, 10.232, 21.883], [1.577, 8.076, 15.291], [4.676, 2.198, 16.212], [1.653, 6.726, 22.079], [1.979, 1.474, 23.89], [9.673, 1.482, 23.829], [1.524, 3.352, 18.632], [0.54, 4.977, 22.362], [4.408, 8.017, 16.73], [7.233, 8.481, 23.891], [1.978, 4.974, 23.892], [0.472, 1.353, 20.258], [2.848, 10.459, 16.27], [0.009, 0.019, 14.987], [0.628, 10.016, 19.254], [0.543, 8.476, 22.36], [4.375, 6.732, 21.885], [8.44, 4.429, 19.406], [0.48, 8.279, 20.304], [5.473, 5.65, 17.881], [4.416, 10.45, 19.648], [3.704, 8.716, 13.981], [5.058, 4.245, 16.579], [0.543, 1.476, 22.359], [7.234, 1.479, 23.89], [3.265, 6.734, 19.095], [5.862, 10.486, 18.107], [7.613, 0.14, 19.167], [6.836, 3.267, 19.693], [1.979, 8.478, 23.891], [5.443, 8.696, 20.17], [6.902, 6.729, 22.081], [1.656, 10.227, 22.074], [5.283, 8.538, 15.043], [9.635, 3.096, 17.482], [5.741, 4.854, 20.319], [9.672, 4.982, 23.836], [10.145, 3.098, 19.498], [9.673, 8.478, 23.831], [8.379, 6.728, 23.464], [4.373, 3.235, 21.885], [9.626, 6.731, 21.875], [7.231, 4.979, 23.893], [3.124, 3.226, 23.469], [8.38, 10.228, 23.461], [5.79, 1.479, 22.369], [9.629, 10.23, 21.875], [3.126, 10.226, 23.466], [2.69, 9.517, 19.007], [2.611, 1.881, 17.202], [5.966, 1.362, 20.254], [5.38, 6.693, 19.542], [3.125, 6.726, 23.469], [5.791, 8.48, 22.368], [10.256, 7.369, 16.016], [0.41, 5.158, 20.056], [1.853, 5.387, 14.191], [1.307, 4.561, 15.743], [8.41, 4.804, 17.182], [2.2, 7.444, 11.638], [4.705, 4.941, 14.698], [9.24, 6.762, 17.7], [8.171, 2.379, 15.044], [9.659, 2.334, 9.765], [3.07, 4.119, 16.938], [6.22, 10.23, 15.151], [2.311, 0.384, 12.902], [1.494, 6.244, 17.104], [10.41, 8.588, 12.164], [9.957, 5.36, 15.705], [2.545, 8.298, 17.295], [6.399, 1.196, 16.434], [1.916, 9.947, 14.565], [8.4, 1.857, 19.706], [9.936, 1.485, 16.21], [6.074, 6.962, 13.992], [9.031, 9.303, 19.223], [3.565, 1.551, 18.86], [3.816, 5.029, 12.009], [2.051, 5.248, 18.807], [3.198, 6.567, 13.217]]}, "structure_after_r2SCAN": {"cell_angstrom": [10.5, 10.5, 29.0], "elements": "O Si O O Si Si O O O O O Si O Si O Si O O Si O O O O Si Si O Si O Si O Si O O O Si Si O O Si O O O Si O Si O Si Si Si O O O Si Si O O O Si O O O O O O O Si O O O O O O O O O Hf Hf O O O O O O O O Hf O O O O O O O Hf O O O O O O Hf Hf O O O O Hf O Hf Hf O O O Hf Hf O O O O Hf O O O Hf O Hf O O O Hf Hf Hf O Hf O Hf O Hf Hf Hf Hf O O Hf Tm O O O O Sn O O O O O O Sn Sn Sn O Sn O O O O Sn Tm", "tags": "10000011001001100010110110111100101010111001000100110000111000100000101021221112222212211222121221111221111112211112122111212222222222111122111111111111111111111111111", "positions_angstrom": [[8.396, 9.447, 9.546], [5.124, 1.172, 6.128], [5.323, 3.706, 8.466], [8.865, 1.651, 5.831], [7.66, 2.62, 6.35], [10.136, 1.412, 6.801], [7.498, 1.75, 12.431], [3.514, 0.412, 10.37], [8.237, 4.099, 6.098], [4.528, 6.225, 8.472], [9.193, 4.266, 10.358], [8.641, 9.618, 7.958], [7.549, 8.554, 5.107], [3.338, 1.113, 11.83], [2.756, 2.591, 11.665], [0.167, 6.698, 8.492], [8.772, 8.165, 7.256], [3.753, 8.69, 8.933], [2.779, 9.928, 9.32], [9.89, 0.076, 7.68], [9.637, 6.02, 12.352], [4.874, 1.238, 12.389], [0.75, 8.021, 7.696], [9.24, 7.567, 12.651], [0.95, 8.149, 10.93], [2.434, 0.303, 7.992], [7.266, 8.797, 10.551], [7.944, 7.911, 11.715], [2.664, 4.116, 11.167], [3.078, 4.141, 9.607], [5.025, 7.752, 8.517], [9.002, 6.321, 5.288], [6.279, 1.852, 10.173], [10.246, 2.674, 7.83], [8.064, 2.974, 13.349], [6.013, 2.256, 8.663], [1.212, 2.358, 15.4], [3.163, 4.462, 7.069], [10.023, 4.592, 11.738], [6.857, 5.064, 15.47], [6.535, 10.019, 11.316], [3.552, 1.296, 5.748], [1.809, 5.321, 6.767], [0.632, 8.521, 17.287], [9.44, 5.14, 6.316], [1.423, 5.681, 8.32], [2.34, 0.419, 6.382], [6.172, 5.277, 14.014], [8.935, 7.883, 5.648], [7.305, 10.165, 7.234], [1.407, 9.422, 10.023], [7.038, 4.244, 13.088], [4.047, 4.688, 8.461], [1.264, 8.144, 6.147], [5.156, 1.198, 7.766], [0.493, 4.634, 6.046], [6.202, 7.968, 9.638], [6.277, 1.075, 11.62], [9.543, 3.432, 12.817], [9.471, 5.82, 7.794], [0.996, 1.225, 5.977], [10.416, 8.448, 5.243], [9.088, 7.702, 14.258], [2.024, 6.709, 5.9], [6.22, 2.295, 5.638], [6.49, 9.203, 6.186], [7.465, 2.416, 7.954], [5.609, 8.139, 7.041], [10.469, 7.192, 9.992], [2.268, 9.375, 5.86], [1.076, 4.466, 11.326], [5.518, 10.246, 5.451], [4.47, 4.81, 23.514], [6.6, 2.957, 17.378], [6.954, 10.059, 21.746], [8.429, 3.059, 23.133], [9.316, 7.001, 19.372], [7.362, 6.936, 19.191], [0.759, 0.728, 17.45], [1.704, 3.056, 21.747], [4.472, 8.308, 23.51], [6.951, 3.06, 21.751], [9.677, 3.068, 21.546], [4.472, 1.309, 23.511], [8.234, 0.501, 16.934], [5.839, 4.81, 22.041], [4.43, 10.061, 21.554], [1.621, 7.887, 14.945], [4.638, 2.038, 15.968], [1.704, 6.556, 21.75], [2.03, 1.304, 23.561], [9.724, 1.311, 23.499], [1.567, 3.158, 18.374], [0.591, 4.806, 22.032], [4.446, 7.885, 16.381], [7.284, 8.31, 23.562], [2.029, 4.804, 23.562], [0.495, 1.183, 19.944], [2.822, 10.272, 16.056], [-0.018, -0.138, 14.74], [0.653, 9.841, 18.995], [0.594, 8.305, 22.03], [4.426, 6.561, 21.555], [8.459, 4.277, 19.085], [0.519, 8.067, 19.975], [5.408, 5.487, 17.584], [4.448, 10.289, 19.346], [3.756, 8.75, 13.75], [5.043, 4.093, 16.274], [0.594, 1.305, 22.03], [7.285, 1.308, 23.561], [3.256, 6.605, 18.753], [5.878, 10.312, 17.799], [7.647, -0.03, 18.867], [6.874, 3.104, 19.4], [2.03, 8.307, 23.561], [5.525, 8.525, 19.856], [6.953, 6.559, 21.751], [1.707, 10.057, 21.744], [5.35, 8.496, 14.743], [9.707, 2.942, 17.197], [5.785, 4.695, 19.995], [9.723, 4.812, 23.507], [10.169, 2.944, 19.211], [9.724, 8.308, 23.502], [8.43, 6.557, 23.134], [4.424, 3.064, 21.556], [9.677, 6.56, 21.545], [7.282, 4.809, 23.564], [3.175, 3.055, 23.14], [8.431, 10.058, 23.131], [5.842, 1.308, 22.039], [9.68, 10.06, 21.545], [3.177, 10.055, 23.137], [2.72, 9.345, 18.746], [2.64, 1.739, 16.95], [6.008, 1.192, 19.929], [5.358, 6.519, 19.241], [3.176, 6.555, 23.14], [5.842, 8.31, 22.039], [10.3, 7.203, 15.805], [0.436, 5.015, 19.721], [1.861, 5.156, 13.862], [1.29, 4.369, 15.428], [8.413, 4.594, 16.823], [2.2, 7.41, 11.549], [4.669, 4.754, 14.393], [9.268, 6.544, 17.437], [8.184, 2.403, 14.896], [9.377, 2.427, 9.627], [3.057, 3.989, 16.662], [6.287, 10.194, 14.849], [2.283, 0.345, 12.749], [1.494, 6.067, 16.772], [10.445, 8.568, 12.156], [9.969, 5.205, 15.388], [2.604, 8.177, 17.018], [6.399, 1.085, 16.206], [1.882, 9.815, 14.336], [8.433, 1.696, 19.39], [9.94, 1.324, 15.957], [5.918, 6.844, 13.656], [9.063, 9.131, 18.93], [3.581, 1.379, 18.604], [3.748, 5.068, 11.849], [2.071, 5.079, 18.451], [3.196, 6.591, 13.171]]}, "notes_on_the_results": {"known_limit": "Where our DFT code holds a lanthanide's 4f shell in the core, it uses pslibrary's PAW files with an added f projector. That projector was set by agreement with VASP, so a repeat in VASP isn't wholly independent. "}, "run_times": ["melt and quench of 2 cells with the learned potential PET-MAD, 64 runs (167 atoms): 2,134 to 5,450 s each on 4 vCPUs (AMD EPYC, Intel Xeon).", "r²SCAN relaxation in our DFT code, 127 runs (167 atoms): 148 to 1,973 s each on 16 vCPUs (AMD EPYC, Intel Xeon).", "HSE06 single point in our DFT code, 4 runs (167 atoms): 492 to 807 s each on 16 vCPUs (AMD EPYC)."]}